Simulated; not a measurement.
{"formula": "Sn3Te", "space_group": "P4/mmm", "property": "orbital make-up of the electronic states", "method": {"name": "r²SCAN+rVV10, with Löwdin's projections of the states", "program": "our DFT code", "known_error": "In our tests on 61 crystals, our DFT code and VASP agreed within 0.05 eV on a centre and 1 point on a share nine times in ten, but another choice of orbitals often changes a share by 10 to 60% of itself, and typically moves a centre by 0.1 eV, or by 0.3 for an early metal's d and 0.7 for a metal's p."}, "notes": ["Our DFT code projects the states on free atoms' orbitals, made orthogonal by Löwdin's method, and our own script averages over energy, so counts and shares are approximate.", "A shell's centre is the mean energy of the middle 80% of its filled states, over all its element's atoms, and its marks are the means around their 10% and 90% points. Its count includes its share of the bonds, so a formally empty shell has one too.", "Energies are from the Fermi level, and states are counted down to −17 eV. A shell may have gaps between its marks, so its centre is a mean and needn't be a level. Weight in a distant band can pull a mark far out, and the centre too.", "Densities of states are of both spins, and are converged to about 5%, except beside narrow peaks and in dips. Those at the Fermi level are averaged over about 0.1 eV, so beside a steep edge they take in its tail.", "The rest of the states lies in shells that aren't named, such as most elements' outer s, or in no orbital, as between the atoms.", "These states are calculated without spin–orbit coupling, which would split Sn 5p and Te 5p."], "values": {"filled_shells": {"Sn 5s": {"electrons_per_atom": 1.6, "centre_eV": -6.95, "lower_mark_eV": -9.6, "upper_mark_eV": -2.3}, "Sn 5p": {"electrons_per_atom": 2.3, "centre_eV": -3.25, "lower_mark_eV": null, "upper_mark_eV": -0.7}, "Te 5s": {"electrons_per_atom": 1.8, "centre_eV": -11.85, "lower_mark_eV": -12.8, "upper_mark_eV": -6.7}, "Te 5p": {"electrons_per_atom": 4.2, "centre_eV": -3.44, "lower_mark_eV": -7.0, "upper_mark_eV": -1.2}}, "states_at_the_fermi_level_per_eV_per_atom": 0.37, "mean_states_per_eV_per_atom_in_ranges_from_the_fermi_level": {"−1.5 to 0 eV": 0.47, "−0.3 to 0 eV": 0.35, "0 to 0.3 eV": 0.41, "0 to 1.5 eV": 0.43}, "shares_at_the_fermi_level_percent": {"Sn 5p": 73, "Sn 5s": 13, "Te 5p": 10, "Te 5s": 1, "the rest": 3}, "states_at_the_fermi_level_per_eV_per_atom_of_its_element": {"Sn 5s": 0.064, "Sn 5p": 0.37, "Te 5s": 0.019, "Te 5p": 0.15}}, "structure": {"cell": {"a": 4.361, "c": 6.198}, "sites": [["Sn", "1a", 0, 0, 0], ["Sn", "1b", 0, 0, 0.5], ["Sn", "1c", 0.5, 0.5, 0], ["Te", "1d", 0.5, 0.5, 0.5]], "relaxed_in": "r²SCAN+rVV10", "starting_structure": "a calculated one from the Alexandria database"}, "ground_state": {"method": "r²SCAN+rVV10", "program": "our DFT code", "energy_above_hull_meV_per_atom": 67, "magnetic_order": "none"}, "notes_on_the_results": {"notes": ["Part of Sn 5p lies far down, among the s bands, which pull its lower mark down to −8.8 eV, so that isn't given as a value.", "Within 1.5 eV of the Fermi level the density of states, per eV and atom and averaged over about 0.1 eV, is highest (0.66) at −1.25 eV. Within 1.5 eV of the Fermi level it is lowest (0.35) at −0.15 eV."]}, "run_times": {"this_property": ["Our DFT code, r²SCAN+rVV10 single point with density of states (4 atoms, 384 k-points, 2,475-point k-mesh for the density of states): 25 s on 4 vCPUs (AMD EPYC)."]}}